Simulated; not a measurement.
{"formula": "Ti5CoSb3", "space_group": "P6_3/mcm", "property": "magnetic ordering temperature, exchange couplings and magnons", "method": {"name": "r²SCAN linear response, with a classical Monte Carlo", "program": "The DFT code and UppASD 6.0.2"}, "notes": ["The spins are turned slightly, with all the electrons free to relax, and the energy is mapped on E = −Σ J e·e over pairs of unit vectors, so a positive J favours parallel spins.", "The Curie–Weiss temperature is much rougher than an ordering temperature, and can have the wrong sign where couplings compete.", "A coupling's neighbours are the number of such pairs that an atom of its first site has, on average.", "An element's sites are numbered as they come in the structure.", "The values leave out spin–orbit coupling.", "The remaining notes are on the crystal's structure and ground state.", "r²SCAN puts the magnetic metals Cr, Fe and Co too low in energy beside many of their compounds, so one that has been made can seem unstable, most of all where that element is among its competing phases.", "r²SCAN can give a metal moments that are too large, or that the real one lacks, and can choose the wrong order."], "caution": "Some of these results are doubtful; see the notes after them.", "structure": {"cell": {"a": 8.162, "c": 5.429}, "sites": [["Ti", "4d", "1/3", "2/3", 0], ["Ti", "6g", 0.2566, 0, 0.25], ["Co", "2b", 0, 0, 0], ["Sb", "6g", 0.6122, 0, 0.25]], "relaxed_in": "r²SCAN", "starting_structure": "a calculated one from the Materials Project"}, "values": {"neel_temperature_K": 167, "mean_field_temperature_K": 287, "curie_weiss_temperature_K": -85, "model_keeps_the_order": true, "magnon_bandwidth_meV": null, "mean_spins_with_what_they_induce_μB": {"Co": 1.31}, "chief_couplings": [{"pair": "Co–Co", "distance_Å": 2.71, "neighbours": 2, "spins": "opposed", "J_meV": -26.2}, {"pair": "Co–Co", "distance_Å": 5.43, "neighbours": 2, "spins": "parallel", "J_meV": 1.6}, {"pair": "Co–Co", "distance_Å": 8.14, "neighbours": 2, "spins": "opposed", "J_meV": 4.6}, {"pair": "Co–Co", "distance_Å": 8.16, "neighbours": 6, "spins": "parallel", "J_meV": 2.7}, {"pair": "Co–Co", "distance_Å": 8.6, "neighbours": 12, "spins": "opposed", "J_meV": -0.48}, {"pair": "Co–Co", "distance_Å": 9.8, "neighbours": 6, "spins": "parallel", "J_meV": 1.1}, {"pair": "Co–Co", "distance_Å": 9.8, "neighbours": 6, "spins": "parallel", "J_meV": -0.4}]}, "ground_state": {"method": "r²SCAN", "program": "dft", "energy_above_hull_meV_per_atom": 57, "magnetic_order": "antiferromagnetic"}, "notes_on_the_results": {"notes": ["With all its spins parallel, the crystal lies 4.5 meV per spin above this order in r²SCAN, which is far less than in the model. So its spins don't follow the model, and none of these values can be relied on.", "In this calculation it is a metal. The moment on Ti1 (0.40 μB) counts as induced, and not as a spin. Induced moments are by Hirshfeld's partitioning.", "All of one atom's couplings add up to: Co +74.2 meV. In such a sum each counts as positive where it favours this order. The model fades them out between 12 and 24 Å, and each sum is of the faded ones, though the chief couplings are given whole. In the model, parallel spins lie 48 meV per spin above this order, with the structure held.", "Cooled in UppASD, the model ends in a spiral or canted state, 0.07 meV per spin below this order. That gain is only 0.2% of the cooled state's energy. In that state the Co–Co pairs at 2.71 Å that are opposed in this order have a mean cosine of −0.97, and the Co–Co pairs at 8.14 Å that are opposed in this order have a mean cosine of −0.71. That is so near to this order that it counts as the same. But the DFT code, with all the couplings that its k-mesh gives and none faded out, warned that the order is unstable. So it is doubtful that the order holds, though the model keeps it.", "Since this order isn't stable in the model, it has no magnons.", "The response is on a k-mesh of 324 points, with a smearing of 0.1 eV.", "A metal's distant couplings converge slowly. In our test on 142 metals of up to 16 atoms, by the force theorem, a k-mesh 1.5 times as fine, with the couplings faded out by 36 Å, changed the mean-field temperature by a median 1%. It changed those stiffnesses and magnon speeds that we would give as values by a median 3%, and one in ten by over 14%, and it reversed the order's stability against small turns in 9 of the metals."]}, "run_times": {"this_property": ["r²SCAN single point (18 atoms, 80 k-points, spin-polarised, light settings): 20 s on 4 vCPUs (Intel Xeon).", "r²SCAN single point with exchange couplings (18 atoms, 324 k-points, spin-polarised): 13 min on 16 vCPUs (Intel Xeon).", "UppASD, classical Heisenberg Monte Carlo temperature scan with the model's ground state (2 spins and 370 couplings per cell, supercells of some thousands of spins): 6.7 min on 2 vCPUs (AMD EPYC).", "Together these used 3.7 vCPU-hours."]}}